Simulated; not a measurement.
{"formula": "Ir7Zn", "space_group": "Fm-3m", "property": "Bader charges", "method": {"name": "r²SCAN, with Bader's analysis of the density", "program": "our DFT code", "known_error": "In our tests on over 100 crystals, our DFT code's and VASP's mean charges of an element differed by 0.01 e in the median, and by about 0.3 e at most, in perchlorates, where our DFT code's match a calculation with all the electrons."}, "notes": ["Sites are numbered by element in the order of the structure's list, and are given only where an element's atoms differ by 0.05 e or more.", "A Bader charge is not an oxidation state: in a salt it's usually smaller, and in an alloy it also counts how the atoms share the space.", "Our own script averages the atoms' charges, and gives any maximum of the density on a bond between two like atoms of a non-metal or metalloid to those atoms.", "Electrons between the atoms, as in an electride, count as an atom's unless the density has a maximum there.", "The values leave out spin–orbit coupling."], "structure": {"cell": {"a": 7.674}, "sites": [["Ir", "4a", 0, 0, 0], ["Ir", "24d", 0, 0.25, 0.25], ["Zn", "4b", 0.5, 0.5, 0.5]], "relaxed_in": "r²SCAN", "starting_structure": "a calculated one from the Alexandria database"}, "values": {"mean_charges_e": {"Ir": -0.11, "Zn": 0.8}, "charges_of_unlike_sites_e": {"Ir1": -0.04, "Ir2": -0.13}, "mean_basin_volumes_Å3": {"Ir": 14.8, "Zn": 9.1}}, "ground_state": {"method": "r²SCAN", "program": "our DFT code", "energy_above_hull_meV_per_atom": 16, "magnetic_order": "none"}, "run_times": {"this_property": ["Our DFT code, r²SCAN single point with Bader charges (8 atoms, 9×9×9 k-mesh): 15 s on 4 vCPUs (AMD EPYC)."]}}